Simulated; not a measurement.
{"formula": "NiPt8", "space_group": "I4/mmm", "property": "relaxed structure and formation energy", "method": {"name": "r²SCAN", "program": "our DFT code", "known_error": "On magnetic metals in our tests, it missed measured formation enthalpies by 0.08 eV per atom and volumes by 2% on average. Its competing phases and elements may have used one too. Put on one zero, their energies agreed within 0.13 meV per atom in nine of ten, but about one magnetic run in fifty ended in another state."}, "notes": ["A learned potential took the relaxation's first steps, and DFT finished it. No distortion of lower symmetry was looked for, except any that an order of spins or orbitals brings, so the crystal may be unstable against one.", "The values with spin–orbit coupling rest on a further run, with no atom moved and the spins started along c. All the others leave it out. In our tests on six compounds, our DFT code and VASP differed by 0.01 eV per atom on average in the coupling's effect on the formation energy.", "The hull is built from a list of measured and predicted phases of these elements, in the same method. Most of those were relaxed by a learned potential and then loosely by DFT, which in a few left the potential's cell as it was.", "In our tests the cohesive energies of 22 transition metals missed by 0.4 eV per atom on average, and a compound carries its elements' errors in proportion.", "The states at the Fermi level are averaged over about 0.1 eV.", "A label such as Pt1 counts that element's sites, in the structure's order.", "The formation energy is relative to ferromagnetic fcc Ni and fcc Pt.", "r²SCAN can give a metal moments that are too large, or that the real one lacks, and can choose the wrong order."], "caution": "Some of these results are doubtful; see the notes after them.", "structure": {"cell": {"a": 10.021, "c": 2.707}, "sites": [["Ni", "2a", 0, 0, 0], ["Pt", "8h", 0.3407, 0.3407, 0], ["Pt", "8i", 0.3313, 0, 0]], "relaxed_in": "r²SCAN", "before_relaxation": {"source": "a calculated one from the Alexandria database", "space_group": "I4/mmm", "cell": {"a": 10.094, "c": 2.729}, "sites": [["Ni", "2a", 0, 0, 0], ["Pt", "8h", 0.3395, 0.3395, 0], ["Pt", "8i", 0.3316, 0, 0]]}}, "values": {"formation_energy_eV_per_atom": -0.016, "energy_above_hull_meV_per_atom": 30, "cohesive_energy_eV_per_atom": 5.58, "band_gap_eV": 0.0, "states_at_fermi_level_per_eV_per_atom": 0.88, "unenhanced_sommerfeld_coefficient_mJ_per_K2_per_mol_of_atoms": 2.08, "density_g_per_cm3": 19.78, "volume_Å3_per_atom": 15.1, "magnetic_order": "antiferromagnetic", "kind_of_order_is_decided_in_this_method": true, "net_moment_μB_per_formula_unit": 0.0, "formation_energy_with_spin_orbit_eV_per_atom": 0.001, "band_gap_with_spin_orbit_eV": 0.0, "states_at_fermi_level_with_spin_orbit_per_eV_per_atom": 0.91, "dimensions_of_bonding": 3, "is_polar": false, "nearest_neighbours_Å": {"Ni–Pt": 2.63, "Pt–Pt": 2.71}, "neighbours": {"Ni": "8 Pt at 2.63 Å and 2 Ni at 2.71 Å", "Pt1": "2 Ni at 2.63 Å and 8 Pt (6 at 2.71 and 2 at 2.90 Å)", "Pt2": "10 Pt (6 at 2.71 and 4 at 2.75 Å)"}, "lowest_mixture_of_other_formulas": [{"formula": "NiPt5", "space_group": "Cmmm", "share_of_atoms": 0.667, "formation_energy_eV_per_atom": -0.07, "structure_is_from": "Alexandria"}, {"formula": "Pt", "share_of_atoms": 0.333}], "energy_above_that_mixture_meV_per_atom": 30}, "notes_on_the_results": {"notes": ["Another structure of this formula, one from OQMD in space group I4/mmm too but with its atoms arranged differently, lies 29 meV per atom below the crystal. That structure has a formation energy of −0.046 eV per atom and 14.9 Å³ per atom, and is listed with 9 atoms in its primitive cell. On its own mesh of k-points, that structure's gap is zero in r²SCAN.", "In its magnetic order, a distortion shifts atoms by up to 0.02 Å, which is averaged out in the structure that is given."]}, "run_times": {"relaxation_and_ground_state": ["The learned potential PET-OMat, first guess at the structure, which DFT may not use (9 atoms): 12 s on 4 vCPUs (Intel Xeon).", "Our DFT code, r²SCAN single point, 5 runs (9 atoms): from 13 s (375 k-points, light settings) to 44 s (648 k-points, spin-polarised) on 4 vCPUs (AMD EPYC), summing to 2.0 min.", "Our DFT code, r²SCAN single point, 8 runs (spin-polarised): from 14 s (18 atoms, 160 k-points, light settings) to 3.3 min (36 atoms, 80 k-points, light settings) on 16 vCPUs (AMD EPYC), summing to 7.4 min.", "Our DFT code, r²SCAN relaxation, 4 runs (spin-polarised): from 13 s (9 atoms, 375 k-points, 5 steps) to 64 s (18 atoms, 324 k-points, 4 steps) on 16 vCPUs (AMD EPYC), summing to 2.8 min.", "Our DFT code, r²SCAN single point with band energies (18 atoms, 324 k-points, bands at 147 k-points, spin-polarised): 74 s on 16 vCPUs (AMD EPYC).", "Our DFT code, r²SCAN single point with density of states (18 atoms, 96 k-points, 768-point k-mesh for the density of states, spin-polarised): 29 s on 16 vCPUs (AMD EPYC).", "Our DFT code, r²SCAN+SOC single point with density of states (18 atoms, 96 k-points, 768-point k-mesh for the density of states): 17 min on 16 vCPUs (AMD EPYC).", "Together these used 8.0 vCPU-hours."]}}